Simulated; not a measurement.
{"reaction": "AlMe3(PH3) → AlMe3 + PH3", "what": "Loss of PH3 from trimethyl(phosphine)aluminium as a neutral molecule, in the gas", "ligands": {"Me": "methyl", "PH3": "phosphine"}, "about": "Each species is calculated as one uncharged molecule in vacuum, in its lowest form found, whatever its form in a real solid, liquid or vapour. Molecules are chosen to fill series, and some have never been made.", "series": ["Loss of PH3 from MMe3(PH3) as a neutral molecule, in the gas", "Loss of L from AlMe3L as a neutral molecule, in the gas", "Loss of PH3 from Al(PH3)Z3 as a neutral molecule, in the gas"], "method": {"program": "The DFT code, in Gaussian basis sets, with all electrons and scalar relativity (X2C).", "structures": "Shapes, conformers and spins were searched with the learned potential OrbMol-v2. The lowest few of each spin were then relaxed in PBE0-D3(BJ), which also gave the harmonic vibrations. That used x2c-TZVPPall on C and H, and the energies' basis on other atoms.", "energies": "Single points on those structures, each with a search for lower electronic states, in x2c-TZVPPall (quadruple zeta from K on) with added diffuse functions, and with no counterpoise correction. Open shells are unrestricted, and so is a singlet where that lowers it. Each species has the spin that is lowest in ωB97M-V, which is the main method. ωB97M(2) is a double hybrid.", "CCSD(T)": "On restricted Hartree–Fock orbitals, in x2c-TZVPPall, plus MP2's change on going to x2c-QZVPPall with added diffuse functions. Hf to Hg instead have cc-pwCVTZ-PP and cc-pwCVQZ-PP, with core potentials. The valence is correlated, with any shells just under it, and the rest is frozen. It isn't extrapolated to a complete basis.", "thermal_terms": "An ideal gas at 1 bar, of rigid rotors with PBE0-D3(BJ)'s unscaled harmonic vibrations. The entropy of modes under about 100 cm⁻¹ is damped by Grimme's formula. Only one conformer counts, so entropies and free energies of floppy molecules are rough. All the methods share these terms, and the spin–orbit shift.", "charges_and_bond_orders": "Intrinsic charges and spin populations come from the DFT code's own form of intrinsic atomic orbitals, and bond orders are Wiberg–Mayer indices in similar orbitals.", "spin_orbit_coupling": "Only degenerate radicals' first-order lowering is counted, from their PBE0 orbitals, or for a free atom from the DFT code's built-in PBE atom."}, "check_against_measurements": "On 25 measured binding enthalpies of neutral ligands (mostly CO on transition metals, and amines and ethers on group 13), ωB97M-V is off by a mean of 13 kJ/mol (12%), and misses the marks that were set beforehand. Its changes between like molecules are 52% off, and 23 of the 27 clear ones have the right sign. The other methods' mean errors are PBE0-D3(BJ) 14% (a miss), r²SCAN-D4 17% (a miss), ωB97M(2) 27% (a miss), CCSD(T) 9.9% on 18. CCSD(T)'s leaves out 2 cases with a free Cu atom or opposed spins, withheld by a rule made after this check showed that such values can be far off.", "check_of_the_search": "Of 139 random reactions that were searched again, with 2.5 times the effort and other random starts, 0 of 263 species and 2 of 32 saddles came out over 4 kJ/mol lower. The largest fall in a barrier was 41 kJ/mol (13%). The reaction enthalpies moved by a mean of 0.1 kJ/mol (0.04%). That leaves out 1 whose repeat hadn't ended.", "products_less_reactants": {"enthalpy_at_298_K_kJ_per_mol": {"ωB97M-V": 37.8, "PBE0-D3(BJ)": 47.6, "r²SCAN-D4": 45.0, "ωB97M(2)": 39.0, "CCSD(T)": 40.1}, "agreement": "The 5 values agree on its sign. They span 10 kJ/mol, or 26% of ωB97M-V's.", "its_parts_kJ_per_mol": {"ωB97M-V electronic energy": 44.6, "spin–orbit shift": 0.0, "PBE0-D3(BJ) zero-point energy": -8.3, "heating to 298 K": 1.5}, "PBE0-D3(BJ)_entropy_at_298_K_J_per_mol_K": 142, "ωB97M-V_Gibbs_energy_at_1_bar_kJ_per_mol": {"298 K": -5, "500 K": -33, "700 K": -60}, "D3(BJ)_dispersion's_part_of_PBE0's_value_kJ_per_mol": 11.7}, "the_broken_bond_in_PBE0-D3(BJ)": {"ligand": "PH3", "distances_Å": {"Al–P": 2.581}, "bond_order": 0.47, "relaxed_force_constant_N_per_m": 44, "ligand's_intrinsic_charge_e": 0.28, "ligand's_Bader_charge_e": 0.02, "electronic_energy_to_part_the_unrelaxed_fragments_kJ_per_mol": 67, "their_relaxation_afterwards_kJ_per_mol": {"the rest": -10, "the ligand": -4}}, "ceilings_on_the_rate": {"method": "A rough ceiling, as no path was searched: the equilibrium constant, times the rate at which the two products would rejoin if every collision of hard spheres 5 Å across did so, and at most kT/h. A barrier to rejoining, a change of spin or the need to line up makes the real rate lower, perhaps by powers of ten. It's the forward rate alone, in the high-pressure limit, so a small molecule at a reactor's pressure can be far slower, and a surface far faster. The rates aren't checked against measurements, and an error of 10 kJ/mol changes one 8-fold at 300 °C. The methods share their entropies, whose error can be tenfold too, and isn't in the spread.", "200 °C": {"log10_of_the_rate_per_s": {"ωB97M-V": 13.0, "PBE0-D3(BJ)": 12.1, "r²SCAN-D4": 12.3, "ωB97M(2)": 13.0, "CCSD(T)": 12.9}, "spread_across_methods_in_powers_of_ten": 0.9, "at the cap that kT/h sets": ["ωB97M-V", "ωB97M(2)"]}, "300 °C": {"log10_of_the_rate_per_s": {"ωB97M-V": 13.1, "PBE0-D3(BJ)": 12.9, "r²SCAN-D4": 13.1, "ωB97M(2)": 13.1, "CCSD(T)": 13.1}, "spread_across_methods_in_powers_of_ten": 0.2, "at the cap that kT/h sets": ["ωB97M-V", "r²SCAN-D4", "ωB97M(2)", "CCSD(T)"]}, "400 °C": "In every method it's at the cap that kT/h sets, 10^13.1 per s, so the energies don't limit it."}, "species": [{"species": "AlMe3(PH3)", "name": "trimethyl(phosphine)aluminium", "formula": "C3H12AlP", "spin": "singlet", "starts_relaxed": {"by the learned potential": 32, "by DFT, until clearly higher": 2}, "in_PBE0-D3(BJ)": {"bonds_to_the_centre": [{"ligand": "Me", "count": 3, "distances_Å": {"Al–C": 1.976}, "bond_order": 0.8, "relaxed_force_constant_N_per_m": 208, "ligand's_intrinsic_charge_e": -0.41}, {"ligand": "PH3", "count": 1, "distances_Å": {"Al–P": 2.581}, "bond_order": 0.47, "relaxed_force_constant_N_per_m": 44, "ligand's_intrinsic_charge_e": 0.28}], "angles_degrees": {"C–Al–C": [118], "C–Al–P": [97, 98]}, "centre's_charge_e": {"intrinsic": 0.96, "Bader": 2.31}, "dipole_moment_D": 3.48, "highest_filled_level_eV": -7.05, "orbital_gap_eV": 6.47, "zero_point_energy_kJ_per_mol": 348.3, "entropy_at_298_K_J_per_mol_K": 424, "strongest_harmonic_infrared_bands_[cm⁻¹,km/mol]": [[705, 225], [738, 221], [1211, 87], [3095, 50], [3107, 63]], "atoms_Å": "Al 0.000 0.000 0.000; C 1.305 -1.138 -0.952; H 1.444 -2.079 -0.408; H 0.980 -1.407 -1.961; H 2.295 -0.678 -1.032; C -1.920 -0.431 -0.173; H -2.572 0.388 0.145; H -2.167 -1.289 0.463; H -2.205 -0.708 -1.192; C 0.602 0.951 1.623; H 1.602 1.382 1.519; H -0.077 1.753 1.926; H 0.651 0.251 2.465; P 0.053 2.018 -1.607; H -0.298 1.848 -2.963; H -0.763 3.138 -1.342; H 1.264 2.712 -1.813"}}, {"species": "AlMe3", "name": "trimethylaluminium (TMA)", "formula": "C3H9Al", "spin": "singlet", "starts_relaxed": {"by the learned potential": 16, "by DFT, until clearly higher": 1}, "in_PBE0-D3(BJ)": {"bonds_to_the_centre": [{"ligand": "Me", "count": 3, "distances_Å": {"Al–C": 1.957}, "bond_order": 0.82, "relaxed_force_constant_N_per_m": 226, "ligand's_intrinsic_charge_e": -0.39}], "angles_degrees": {"C–Al–C": [119, 120, 121]}, "centre's_charge_e": {"intrinsic": 1.19, "Bader": 2.3}, "dipole_moment_D": 0.01, "highest_filled_level_eV": -7.54, "orbital_gap_eV": 7.11, "zero_point_energy_kJ_per_mol": 277.2, "entropy_at_298_K_J_per_mol_K": 356, "strongest_harmonic_infrared_bands_[cm⁻¹,km/mol]": [[710, 88], [755, 318], [1215, 91], [3097, 34], [3124, 45]], "atoms_Å": "Al 0.000 0.000 0.000; C -1.890 -0.506 -0.038; H -2.042 -1.444 0.507; H -2.235 -0.693 -1.060; H -2.550 0.240 0.410; C 0.627 1.535 1.042; H -0.177 2.063 1.559; H 1.144 2.259 0.404; H 1.358 1.224 1.796; C 1.309 -1.064 -0.994; H 1.976 -1.596 -0.306; H 0.851 -1.812 -1.645; H 1.955 -0.432 -1.612"}}, {"species": "PH3", "name": "phosphine", "formula": "H3P", "smiles": "P", "spin": "singlet"}], "run_times": ["search over shapes, conformers and spins, with the learned potential OrbMol-v2, 3 runs (4 to 17 atoms): 8 to 116 s each on 4 vCPUs (AMD EPYC).", "PBE0-D3(BJ) relaxations and vibrations, in the DFT code (17 atoms): 78 s on 8 vCPUs (AMD EPYC).", "single points in four functionals, with PBE0's charges and bond orders, in the DFT code (17 atoms): 60 s on 8 vCPUs (AMD EPYC).", "PBE0-D3(BJ) relaxations and vibrations, in the DFT code, 2 runs (4 to 13 atoms): 8 to 23 s each on 4 vCPUs (AMD EPYC).", "single points in four functionals, with PBE0's charges and bond orders, in the DFT code, 2 runs (4 to 13 atoms): 8 to 45 s each on 4 vCPUs (AMD EPYC).", "CCSD(T) in a triple-zeta basis, and MP2 in a quadruple-zeta one, in the DFT code, 2 runs (13 to 17 atoms): 12 to 57 s each on 16 vCPUs (AMD EPYC).", "CCSD(T) in a triple-zeta basis, and MP2 in a quadruple-zeta one, in the DFT code (4 atoms): 4 s on 4 vCPUs (AMD EPYC).", "PBE0-D3(BJ) single points of the two unrelaxed fragments, in the DFT code (13 atoms): 10 s on 4 vCPUs (AMD EPYC)."]}